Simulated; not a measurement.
{"fragment": "Ru(Me-amd)(CO)", "formula": "RuC5H9N2O", "covered_by": "O*, 16 in the cell, or 11.8 a nm²", "abbreviations": {"Me-amd": "N,N'-dimethylacetamidinate, C4H9N2"}, "face": "Ru(10-15)", "about": "Part of a network of reactions for the thermal atomic layer deposition of Ru on itself. The slab was cut from the crystal at rev-vdW-DF2's lattice (a = 2.711, c = 4.276 Å), and is 7.2 Å thick, with its lowest 50% of atoms held. It has narrow (0001) terraces, between steps of both close-packed sorts. In rev-vdW-DF2's tests of this slab with Cl, CO and an adatom, a finer k-mesh than the energies' moved an energy of adsorption by up to 0.01 eV (0.6%), a wider cell (where the site was the same) by 0.01 eV (0.6%), and more held layers by 0.13 eV (7.0%), where the percentages are of those energies' mean size.", "method": "Plane-wave PAW DFT in our DFT code. rev-vdW-DF2 made the structures and vibrations, from starts that learned potentials proposed, and r²SCAN+rVV10, optB88-vdW and RPBE are single points on those structures. optB88-vdW is close kin to rev-vdW-DF2, so their agreement shows little. RPBE has no dispersion, so it binds large fragments too weakly, to the slab and to each other. A star marks what is adsorbed. Energies are electronic, with no zero-point energy unless they say so. PET-MAD ran with D3 dispersion. The slab is Ru80, with its lowest 40 atoms held, in a cell of 1.35 nm² by 25 Å, with a dipole correction. Its k-mesh is 2×2 shifted for structures and 3×3 for energies, which are extrapolated from a Gaussian smearing of 0.2 eV. Each energy had a search for lower electronic states. rev-vdW-DF2's also tested for a magnet, and the other methods have spin only where it found one. In a bond or a structure the slab's atoms are marked (s) and the layer's (l), and z is from the slab's highest atom under the layer alone. Atoms count as bonded within 1.22 times the sum of their covalent radii plus 0.1 Å, and hollows of different stacking aren't told apart. Wavenumbers are with the slab held still, so by the reduced mass the stretch of a bond to one of its atoms is too low, by up to about half where that atom is much the lighter. The layer is held still too, so the stretch of a heavy atom's bond to one of its light atoms can be several times too low. The layer's copies are spectators, and whatever the equation names is added to them. Every structure has that same count, which stay whole on the slab but are arranged anew, and its energy is taken against the layer alone, as its own search arranged it, which needn't be the lowest way. What is added can squeeze the spectators into the rest of a small cell, which can cost more than on a wide face at this coverage. Only a metal atom that is added, bare or in a complex, may bond to spectators, and not if one of its ligands is their like. Any other bond to one counts as another species, and so as another step. Whether such a layer would form, or last at a process's temperature, isn't tested here.", "the_layer_alone_in_rev-vdW-DF2": {"copies_by_their_bonds": {"O to 3 Ru": 12, "O to 2 Ru": 4}}, "known_errors": ["Against 9 binding energies of H, O and small molecules on Ru, Rh and Ir, derived from measurements, the mean absolute error was 0.33 eV (29% of the mean size) in rev-vdW-DF2, 0.49 (43%) in r²SCAN+rVV10, 0.33 (29%) in optB88-vdW and 0.29 (25%) in RPBE. In rev-vdW-DF2, all of them were too strong. RPBE's error is mostly that of NH₃ and two alkanes, which it binds too weakly or not at all. In rev-vdW-DF2, 7 differences between them of over 0.2 eV (0.61 on average) were 25% off, and 100% had the right sign. So rev-vdW-DF2 missed our pass mark (0.2 eV and 25%, with differences under 50% off and 85% right in sign). Trends between faces are barely tested. No measured case had a halogen, a precursor or a large ligand, or was on Mo or a compound.", "In all 26 whole reactions that were checked against tabulated enthalpies (of metal halides, carbonyls and RuO₄), all four methods put the way from the gaseous precursor to the film too far uphill, by a mean 1.6 to 1.9 eV a molecule (47% to 57% of the mean size). Their spread doesn't show this error, and how it's shared among the steps is unknown.", "That check is of clean faces. Among spectators only two values were checked, water's binding among O on Ru and CO's barrier to burning among O on Rh (with 0.44 of a layer, against the measured 0.5), and the mean absolute error was 0.18 eV (20% of the mean size) in rev-vdW-DF2, 0.33 (37%) in r²SCAN+rVV10, 0.18 (21%) in optB88-vdW and 0.27 (30%) in RPBE. These are too few for a pass.", "A lower arrangement may exist. A fragment that is no step's reactant has seldom had such a start.", "Of 161 random states and tops on covered faces, a search twice as long from another seed found one lower by over 0.1 eV for 29 (18%), by 1.12 eV at most, and only a higher one for 25. It found one for 1 of the 2 that had none.", "In 14 random cases with no spin in the narrower cells, VASP's r²SCAN+rVV10 gave the saddles' heights over their two ends within 0.008 eV of this program's on average (1.0% of their mean size), and 0.04 eV at worst."], "search": "The learned potential PET-MAD relaxed 64 starts, and then 32 changes to the lowest. Some were set aside, as two spectators came within bonding distance (5 starts); it broke up (2 starts); a spectator rose out of contact with the slab (1 start). Another learned potential relaxed the lowest again. DFT relaxed 3 of the proposed structures.", "reaction": "Ru(solid) + 5 CH4(g) + 2 NH3(g) + H2O(g) → Ru(Me-amd)(CO)* + 9.5 H2(g)", "its_energy_eV": {"covered": {"rev-vdW-DF2": 5.7, "r²SCAN+rVV10": 6.4, "optB88-vdW": 5.25, "RPBE": 7.91, "range": "2.66 eV, 42% of their mean size (1.15 eV without RPBE)", "signs": "agree"}, "clean": {"rev-vdW-DF2": 3.26, "r²SCAN+rVV10": 3.72, "optB88-vdW": 3.06, "RPBE": 5.76}}, "rise_from_the_clean_face_eV": {"rev-vdW-DF2": 2.44, "r²SCAN+rVV10": 2.68, "optB88-vdW": 2.18, "RPBE": 2.15, "range": "0.53 eV, 22% of their mean size (0.50 eV without RPBE)", "signs": "agree"}, "in_rev-vdW-DF2": {"bonded": "Ru to 1 Ru; Ru to a spectator's O (×2)", "bonded_on_the_clean_face": "Ru to 5 Ru; N to 1 Ru (×2); C to 1 Ru", "bonds_to_the_slab_Å": {"Ru1–Ru(s)": [2.56]}, "own_bonds_Å": {"Ru1–N6": 2.06, "C2–N6": 1.44, "Ru1–C7": 2.54, "N6–C7": 1.34, "C7–C8": 1.49, "Ru1–N12": 2.04, "C7–N12": 1.34, "N12–C13": 1.44, "Ru1–C17": 1.84, "C17–O18": 1.15}, "bader_charge_e": 1.06, "bader_charges_e": {"Ru1": 1.14, "C2": 0.36, "N6": -1.08, "C7": 1.02, "C8": 0.02, "N12": -1.08, "C13": 0.35, "C17": 1.0, "O18": -1.08}, "work_function_eV": {"the_layer_alone": 6.55, "with_it": 5.38}, "wavenumbers_cm-1": "44 55 56 70 84 91 108 118 124 128 141 157 202 233 242 263 303 403 434 478 489 545 555 577 797 903 1010 1053 1062 1067 1119 1136 1216 1345 1353 1389 1401 1414 1420 1424 1433 1440 1456 1512 1989 2893 2904 2939 2963 2971 3018 3020 3028 3067", "to_the_nearest_spectators_Å": ["Ru1–O(l) 2.09", "Ru1–O(l) 2.14", "H9–O(l) 2.31"], "structure_Å": "Ru1 0.00 0.00 1.94; C2 1.83 2.52 2.90; H3 1.23 3.18 2.26; H4 2.89 2.78 2.77; H5 1.54 2.71 3.95; N6 1.60 1.15 2.53; C7 2.36 0.10 2.87; C8 3.64 0.15 3.63; H9 4.28 0.95 3.24; H10 4.18 -0.80 3.54; H11 3.42 0.35 4.69; N12 1.68 -1.00 2.50; C13 2.05 -2.36 2.77; H14 1.31 -3.03 2.31; H15 3.04 -2.59 2.34; H16 2.07 -2.58 3.85; C17 -0.73 0.10 3.63; O18 -1.28 0.16 4.64; Ru(s) -1.46 -0.22 -0.16; O(l) -1.35 -1.49 1.36; O(l) -1.67 1.16 1.26; O(l) 4.78 1.89 1.19"}, "notes": ["Ru(Me-amd)(CO)* is bound differently on the clean face (Ru to 5 Ru; N to 1 Ru (×2); C to 1 Ru), so the two faces' values are of unlike states."], "run_times": ["a search for a fragment's layers with the learned potential PET-MAD (112 atoms): 3,385 s on 16 vCPUs (AMD EPYC).", "anneals by molecular dynamics, and relaxations with a learned potential, and not DFT (96 atoms): 122 s on one shared H100.", "relaxations with a learned potential, and not DFT, 2 runs (96 to 114 atoms): 2 to 3 s each on one shared H100.", "rev-vdW-DF2 relaxation of a slab in our DFT code, 8 runs (96 to 114 atoms): 98 to 1,565 s each on 16 vCPUs (AMD EPYC, Intel Xeon).", "rev-vdW-DF2 single point on a slab in our DFT code, with a search for lower electronic states, 4 runs (96 to 114 atoms): 48 to 2,470 s each on 16 vCPUs (AMD EPYC, Intel Xeon).", "a search for a fragment's poses with the learned potential PET-MAD (98 atoms): 1,266 s on 16 vCPUs (AMD EPYC).", "a search for a fragment's poses among spectators with the learned potential PET-MAD (114 atoms): 535 s on 16 vCPUs (AMD EPYC).", "r²SCAN+rVV10 single point on a slab in our DFT code, with a search for lower electronic states, 2 runs (96 to 114 atoms): 353 to 405 s each on 16 vCPUs (AMD EPYC, Intel Xeon).", "optB88-vdW single point on a slab in our DFT code, with a search for lower electronic states, 2 runs (96 to 114 atoms): 70 to 400 s each on 16 vCPUs (AMD EPYC, Intel Xeon).", "RPBE single point on a slab in our DFT code, with a search for lower electronic states, 2 runs (96 to 114 atoms): 100 to 283 s each on 16 vCPUs (AMD EPYC, Intel Xeon).", "rev-vdW-DF2 force constants of an adsorbate by finite differences in our DFT code, 3 runs (114 atoms): 1,057 to 1,330 s each on 16 vCPUs (AMD EPYC, Intel Xeon)."]}